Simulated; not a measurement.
{"formula": "Y6PtP2S3", "space_group": "C2/m", "property": "relaxed structure and formation energy", "method": {"name": "r²SCAN", "program": "dft", "known_error": "On compounds other than oxides and halides in our tests, it missed measured formation enthalpies by 0.06 eV per atom and volumes by 1.6% on average. Its competing phases and elements may have used any of our builds. Put on one zero, their energies agreed within 0.13 meV per atom in nine of ten, but about one magnetic run in fifty ended in another state."}, "notes": ["A learned potential took the relaxation's first steps, and DFT finished it. No distortion of lower symmetry was looked for, except any that an order of spins or orbitals brings, so the crystal may be unstable against one.", "The values with spin–orbit coupling rest on a further run, with no atom moved. All the others leave it out.", "The hull is built from a list of measured and predicted phases of these elements, in the same method. Most of those were relaxed by a learned potential and then loosely by DFT, which in a few left the potential's cell as it was.", "In our tests the cohesive energies of 22 transition metals missed by 0.4 eV per atom on average, and a compound carries its elements' errors in proportion.", "The states at the Fermi level are averaged over about 0.1 eV.", "A label such as Y1 counts that element's sites, in the structure's order.", "Our list of phases has no other structure of this formula, so none was compared."], "values": {"formation_energy_eV_per_atom": -1.987, "energy_above_hull_meV_per_atom": 49, "cohesive_energy_eV_per_atom": 5.82, "band_gap_eV": 0.0, "states_at_fermi_level_per_eV_per_atom": 0.47, "unenhanced_sommerfeld_coefficient_mJ_per_K2_per_mol_of_atoms": 1.12, "density_g_per_cm3": 5.48, "volume_Å3_per_atom": 22.4, "magnetic_order": "none", "formation_energy_with_spin_orbit_eV_per_atom": -1.985, "band_gap_with_spin_orbit_eV": 0.0, "states_at_fermi_level_with_spin_orbit_per_eV_per_atom": 0.5, "dimensions_of_bonding": 3, "is_polar": false, "nearest_neighbours_Å": {"Y–P": 2.77, "Y–S": 2.78, "Y–Pt": 2.8}, "neighbours": {"Y1": "3 S (1 at 2.78 and 2 at 2.86 Å), 2 P at 2.79 Å and 1 Pt at 2.84 Å", "Y2": "3 P (2 at 2.77 and 1 at 2.78 Å) and 3 S (2 at 2.84 and 1 at 2.87 Å) [YP₃S₃ octahedron]", "Y3": "2 Pt at 2.80 Å, 1 P at 2.81 Å and 3 S (2 at 2.83 and 1 at 2.89 Å)", "Pt": "6 Y (4 at 2.80 and 2 at 2.84 Å) [octahedron]", "P": "6 Y at 2.77 to 2.81 Å", "S1 and S2": "6 Y at 2.78 to 2.89 Å"}, "shortest_distances_of_other_pairs_Å": {"Y–Y": 3.88, "Pt–Pt": 3.95}, "lowest_mixture_of_other_formulas": [{"formula": "Y3PS2", "space_group": "Immm", "share_of_atoms": 0.5, "formation_energy_eV_per_atom": -2.194, "structure_is_from": "Alexandria"}, {"formula": "Y2PS", "space_group": "R-3m", "share_of_atoms": 0.333, "formation_energy_eV_per_atom": -2.142, "structure_is_from": "the Materials Project"}, {"formula": "YPt", "space_group": "Pnma", "share_of_atoms": 0.167, "formation_energy_eV_per_atom": -1.351, "structure_is_from": "the Materials Project"}], "energy_above_that_mixture_meV_per_atom": 49}, "structure": {"cell": {"a": 17.443, "b": 3.955, "c": 8.012, "beta": 103.43}, "sites": [["Y", "4i", 0.1672, 0, 0.0889], ["Y", "4i", 0.1694, 0, 0.5786], ["Y", "4i", 0.4988, 0, 0.752], ["Pt", "2a", 0, 0, 0], ["P", "4i", 0.3332, 0, 0.6652], ["S", "2c", 0, 0, 0.5], ["S", "4i", 0.331, 0, 0.1678]], "relaxed_in": "r²SCAN", "before_relaxation": {"source": "a calculated one from the Alexandria database", "space_group": "C2/m", "cell": {"a": 17.447, "b": 3.965, "c": 8.029, "beta": 103.51}, "sites": [["Y", "4i", 0.1681, 0, 0.0897], ["Y", "4i", 0.1694, 0, 0.5785], ["Y", "4i", 0.4988, 0, 0.7485], ["Pt", "2a", 0, 0, 0], ["P", "4i", 0.3334, 0, 0.6659], ["S", "2c", 0, 0, 0.5], ["S", "4i", 0.3316, 0, 0.1678]]}}, "notes_on_the_results": {"notes": ["Through its 2 P and 3 S, Y1 shares edges with 8 Y, and corners with 9 Y (Y–P/S–Y 89 to 180°). Through its 3 P and 3 S, Y2 shares edges with 12 Y, and corners with 6 Y (Y–P/S–Y 179 to 180°). Through its 1 P and 3 S, Y3 shares edges with 5 Y, and corners with 10 Y (Y–P/S–Y 89 to 180°). That count leaves out Pt.", "The formation energy is relative to hcp Y (ferromagnetic in r²SCAN, unlike the real metal; the moments lower that metal by about 40 meV per Y atom), fcc Pt, black P (measured enthalpies usually start from red P or else from white P, which lies higher) and orthorhombic S₈.", "No lower state came from starting with parallel or opposed spins."]}, "run_times": {"relaxation_and_ground_state": ["The learned potential PET-MAD, first guess at the structure, which DFT may not use (12 atoms): 9 s on 4 vCPUs (AMD EPYC).", "r²SCAN single point, 4 runs (12 atoms): from 12 s (135 k-points, light settings) to 19 s (36 k-points, spin-polarised) on 4 vCPUs (AMD EPYC), summing to 64 s.", "r²SCAN single point, 9 runs: from 9 s (12 atoms, 135 k-points, spin-polarised, light settings) to 32 s (24 atoms, 80 k-points, spin-polarised, light settings) on 16 vCPUs (AMD EPYC), summing to 2.2 min.", "r²SCAN relaxation (12 atoms, 160 k-points, 5 steps): 16 s on 16 vCPUs (AMD EPYC).", "r²SCAN single point with band energies (12 atoms, 200 k-points, bands at 239 k-points): 12 s on 16 vCPUs (AMD EPYC).", "r²SCAN single point with density of states (12 atoms, 80 k-points, 640-point k-mesh for the density of states): 14 s on 16 vCPUs (AMD EPYC).", "r²SCAN+SOC single point with density of states (12 atoms, 80 k-points, 640-point k-mesh for the density of states): 39 s on 16 vCPUs (AMD EPYC).", "Together these used 61 vCPU-minutes."]}}